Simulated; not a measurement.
{"property": "XPS core-level shifts at a defect", "host": "bulk 2H-WS₂", "formula": "WS2", "space_group": "P6_3/mmc", "defect": "an interstitial H next to an interstitial H", "symbol": "H_i–H_i(0)", "charge": 0, "series": ["Core-level shifts of the host's atoms around an interstitial guest next to an interstitial H in bulk 2H-WS₂"], "method": "Every value is calculated by DFT, and not measured, in the plane-wave PAW program VASP 6.6.1. The cell has 120 sites, on the measured lattice (Schutte et al., Journal of Solid State Chemistry, 1987, doi:10.1016/0022-4596(87)90057-0), with one mean-value k-point, a cutoff of 320 eV and the PAW files H, S_GW and W_sv. The start is the lowest state of this charge in an earlier search of many sites, shapes and spins, in r²SCAN and HSE06. Its relaxation is in the meta-GGA r²SCAN, as a closed shell. That state's bonds, charges and core levels are used to choose at most three atoms, within 5.5 Å of the defect. On that structure, r²SCAN, the screened hybrid HSE06 and the GGA PBEsol give each one's binding energy as the difference of two total energies (ΔSCF), without and with a whole core hole. Its electron leaves the cell, the valence electrons relax, and the atoms and the other core electrons are held. The hole has no spin, and there is no spin–orbit coupling. Such an energy holds a constant of the PAW file, so only its shift is given, from a reference in the same supercell. Our own code aligns each cell with the perfect one by its far atoms' core levels, and takes out the potential of a charged defect's images, as Kumagai and Oba's point charges (Phys. Rev. B 89, 195205) in the crystal's calculated static permittivity. Bader charges are from critic2, with the smooth valence density summed in the whole density's basins, so they can differ from all-electron ones. The warm-ups start from neutral atoms' density, which in a charged cell draws a harmless warning from VASP's mixer (BRMIX).", "definitions": "A positive shift is to a higher binding energy. It's that between two peaks of one sample, with one Fermi level, in the limit of few defects. A defect that moves the Fermi level also moves all the peaks together, which isn't counted. A charged defect's own potential is counted, with no screening by free carriers or by a nearby defect of the other sign. The initial-state part is from the Kohn–Sham core level in the ground state, and the screening part is the rest, which is negative where the electrons screen the hole better than at the reference. The final state is the one that an SCF with a closed shell reached, and there are no satellites, widths or intensities. Few atoms lie beside a dilute defect, so a shift doesn't show that its peak could be seen. A small v is a vacancy.", "lab_check": "This method missed its lab check, whose mark was a mean miss of 25%. On 36 shifts of a host's atom with one or two known bonds changed, r²SCAN's mean miss was 0.63 eV, or 56% of the measured shifts' mean size (59% in HSE06 and 52% in PBEsol). Of the 34 that were measured at 0.3 eV or more, it gave 33 the right sign and 1 almost no shift, but it gave the smaller shift of Si–H in silicon the wrong sign. All are lines of O, C, Si, Ge or As, so no metal's line was checked, and none was measured at a lone defect in a bulk crystal. They are of the same bond at a surface, at an interface or in a film, where its strain, screening and charge differ. Our shift was too large in 13 of the 14 where our defect was charged (mostly O–H), and too small in 15 of the 22 where it was neutral. On 6 shifts between two forms of a guest, mostly in heavily doped or implanted samples, r²SCAN's mean miss was 2.55 eV (89%), with every sign right. Most of that miss is from two shifts in SiO₂ between forms of opposite charge, which it made about 2.5 times too large.", "known_error": "In our tests in r²SCAN, a cell about twice as large moved 35 shifts at 16 charged defects by a mean 0.02 eV (1.5% of their mean size) and at most 0.08, and 12 shifts at 6 neutral ones by a mean 0.04 eV (6%) and at most 0.15, at a deep defect in silicon. A cutoff of 600 eV with harder PAW files for the light elements moved 20 shifts by a mean 0.01 eV (0.7%). Like atoms' core levels in the perfect cells differ by up to 0.04 eV, and mostly by under 0.01, so a shift of under 0.1 eV means little. Searching 61 defects again, with three times the random moves, found a lower state at 7 of their 183 stable charges (4%).", "notes": ["H has no core level.", "In our tests on a few gas molecules, the frozen core of this PAW file for S made S 2p shifts about 6% larger than all-electron ΔSCF's in PySCF."], "lines": [{"line": "S 2p", "atom": "S3", "which": "of the S at and around the defect, the one with the largest initial-state shift, which is on or near a site of its own, 2.1 Å from the nearest part of the defect", "neighbours_in_r²SCAN": "3 W at 2.38 to 2.40 Å", "Bader_charge_in_r²SCAN_e": -0.68, "against": "the line of S in the perfect crystal", "shift_eV": {"r²SCAN": 0.07, "HSE06": 0.07, "PBEsol": 0.06}, "agreement_between_methods": "The three methods agree that it's within 0.1 eV of zero. They span 0.01 eV.", "parts_in_r²SCAN_eV": {"initial_state": 0.05, "screening": 0.02}, "alignment_and_images_included_in_r²SCAN_eV": 0.02, "reference_sites_in_r²SCAN": [{"neighbours": "3 W at 2.40 Å", "Bader_charge_e": -0.68}]}, {"line": "W 4f", "atom": "W21", "which": "of the W at and around the defect, the one with the largest initial-state shift, which is on or near a site of its own, 4.7 Å from the nearest part of the defect", "neighbours_in_r²SCAN": "6 S at 2.38 to 2.41 Å", "Bader_charge_in_r²SCAN_e": 1.36, "against": "the line of W in the perfect crystal", "shift_eV": {"r²SCAN": -0.03, "HSE06": -0.03, "PBEsol": -0.03}, "agreement_between_methods": "The three methods agree that it's within 0.1 eV of zero. They span 0.00 eV.", "parts_in_r²SCAN_eV": {"initial_state": -0.03, "screening": 0.0}, "alignment_and_images_included_in_r²SCAN_eV": 0.02, "reference_sites_in_r²SCAN": [{"neighbours": "6 S at 2.40 Å", "Bader_charge_e": 1.36}]}], "structure_in_r²SCAN": {"shape": "One H lies between the sites, with 1 H at 0.75 Å and 3 S at 2.14 to 2.35 Å. One H lies between the sites, with 1 H at 0.75 Å and 3 S at 2.14 to 2.35 Å. Those two atoms are 0.75 Å apart.", "largest_force_eV_per_Å": 0.01, "triplet_above_the_closed_shell_at_this_structure_and_k_point_eV": 1.4, "nearest_and_most_shifted_atoms": {"columns": "atom, x, y and z (Å from the defect's middle), Bader charge (e), and initial-state shift (eV; S 2p and W 4f) from its own site in the perfect crystal, or for one of the defect's own atoms from its reference", "rows": ["H1 -0.328 0.174 0.032 +0.01 –", "H2 0.329 -0.173 -0.032 -0.01 –", "S3 1.612 -0.928 -1.574 -0.68 +0.05", "S4 -1.611 0.929 1.574 -0.68 +0.05", "S5 -1.604 -0.929 -1.571 -0.68 +0.00", "S6 1.605 0.930 1.572 -0.67 +0.00", "S7 -0.005 -1.858 1.573 -0.67 +0.00", "S8 0.005 1.858 -1.573 -0.67 +0.00", "W9 -1.574 0.911 -3.114 +1.36 +0.02", "W10 1.574 -0.910 3.114 +1.36 +0.02", "W11 -1.582 -0.911 3.114 +1.36 +0.02", "W12 1.583 0.912 -3.114 +1.36 +0.02", "W13 0.003 -1.824 -3.112 +1.36 +0.02", "W14 -0.003 1.824 3.113 +1.36 +0.02", "S15 -3.143 1.820 -1.538 -0.68 +0.00", "S16 3.144 -1.819 1.539 -0.68 +0.00", "W17 3.172 -1.828 -3.126 +1.35 -0.02", "W18 -3.171 1.829 3.126 +1.35 -0.02", "W19 -3.162 -1.829 -3.124 +1.36 -0.03", "W20 3.162 1.829 3.125 +1.36 -0.03", "W21 -0.005 -3.654 3.129 +1.36 -0.03", "W22 0.005 3.655 -3.128 +1.36 -0.03"]}, "primitive_cell_Å": ["3.1530 0.0000 0.0000", "-1.5765 2.7306 0.0000", "0.0000 0.0000 12.3230"], "supercell_matrix": [[0, -4, 0], [1, 0, 1], [-5, -3, 0]], "nearest_image_Å": 12.6}, "run_times": ["r²SCAN relaxation in VASP, with core levels and a triplet's single point (122 atoms): 583 s on 16 vCPUs (Intel Xeon).", "r²SCAN relaxation of the perfect cell in VASP, with core levels (120 atoms): 368 s on 16 vCPUs (AMD EPYC).", "r²SCAN single points without a core hole and with each, in VASP, from a semilocal warm-up, 3 runs (120 to 122 atoms): 343 to 639 s each on 16 vCPUs (AMD EPYC, Intel Xeon).", "HSE06 single point without a core hole, in VASP, from a semilocal warm-up, 2 runs (120 to 122 atoms): 841 to 997 s each on 16 vCPUs (AMD EPYC).", "HSE06 single point with a core hole, in VASP, from a semilocal warm-up, 4 runs (120 to 122 atoms): 912 to 1,660 s each on 16 vCPUs (AMD EPYC, Intel Xeon).", "PBEsol single points without a core hole and with each, in VASP, from a semilocal warm-up, 3 runs (120 to 122 atoms): 160 to 298 s each on 16 vCPUs (AMD EPYC, Intel Xeon).", "PBEsol single point without a core hole, in VASP, from a semilocal warm-up (120 atoms): 90 s on 16 vCPUs (Intel Xeon).", "r²SCAN single point in VASP, and its Bader charges in critic2, 2 runs (120 to 122 atoms): 143 to 146 s each on 16 vCPUs (AMD EPYC)."]}